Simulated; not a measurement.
{"formula": "Ba2NiOsO6", "space_group": "Fm-3m", "property": "relaxed structure and formation energy", "method": {"name": "r²SCAN", "program": "dft", "known_error": "On oxides and halides in our tests, it missed measured formation enthalpies by 0.07 eV per atom and volumes by 1% on average. Its competing phases and elements may have used any of our builds. Put on one zero, their energies agreed within 0.13 meV per atom in nine of ten, but about one magnetic run in fifty ended in another state."}, "notes": ["A learned potential took the relaxation's first steps, and DFT finished it. No distortion of lower symmetry was looked for, except any that an order of spins or orbitals brings, so the crystal may be unstable against one.", "The values with spin–orbit coupling rest on a further run, with no atom moved and the spins started along c. All the others leave it out.", "The hull is built from a list of measured and predicted phases of these elements, in the same method. Most of those were relaxed by a learned potential and then loosely by DFT, which in a few left the potential's cell as it was.", "In our tests the cohesive energies of 22 transition metals missed by 0.4 eV per atom on average, and a compound carries its elements' errors in proportion.", "The states at the Fermi level are averaged over about 0.1 eV.", "Without a U, r²SCAN can turn an insulating oxide or halide with moments into a metal.", "The magnetic orders were compared without spin–orbit coupling, which is strong on Os, and can change which is lowest.", "r²SCAN can give a metal moments that are too large, or that the real one lacks, and can choose the wrong order."], "caution": "Some of these results are doubtful; see the notes after them.", "values": {"formation_energy_eV_per_atom": -2.063, "energy_above_hull_meV_per_atom": 0, "cohesive_energy_eV_per_atom": 5.45, "band_gap_eV": 0.0, "states_at_fermi_level_per_eV_per_atom": 0.62, "unenhanced_sommerfeld_coefficient_mJ_per_K2_per_mol_of_atoms": 1.46, "density_g_per_cm3": 7.93, "volume_Å3_per_atom": 12.97, "magnetic_order": "ferromagnetic", "kind_of_order_is_decided_in_this_method": true, "net_moment_μB_per_formula_unit": 4.0, "formation_energy_with_spin_orbit_eV_per_atom": -2.068, "band_gap_with_spin_orbit_eV": 0.0, "states_at_fermi_level_with_spin_orbit_per_eV_per_atom": 0.53, "dimensions_of_bonding": 3, "is_polar": false, "nearest_neighbours_Å": {"Os–O": 1.93, "Ni–O": 2.08, "Ba–O": 2.84}, "neighbours": {"Ba": "12 O at 2.84 Å [BaO₁₂ cuboctahedron]", "Ni": "6 O at 2.08 Å [NiO₆ octahedron]", "Os": "6 O at 1.93 Å [OsO₆ octahedron]", "O": "1 Os at 1.93 Å, 1 Ni at 2.08 Å (Os–O–Ni 180°) and 4 Ba at 2.84 Å"}, "shortest_distances_of_other_pairs_Å": {"Ba–Ni": 3.48, "Ba–Os": 3.48}, "lowest_mixture_of_other_formulas": [{"formula": "Ba3NiOs2O9", "space_group": "P6_3/mmc", "share_of_atoms": 0.321, "formation_energy_eV_per_atom": -2.074, "structure_is_from": "OQMD"}, {"formula": "Ba11Os4O24", "space_group": "I4_1/a", "share_of_atoms": 0.279, "formation_energy_eV_per_atom": -2.364, "structure_is_from": "the Materials Project"}, {"formula": "Ba4NiOs2O12", "space_group": "R-3m", "share_of_atoms": 0.271, "formation_energy_eV_per_atom": -2.107, "structure_is_by_analogy": true}, {"formula": "NiO", "space_group": "Fm-3m", "share_of_atoms": 0.129, "formation_energy_eV_per_atom": -1.167, "structure_is_from": "the Materials Project"}], "energy_above_that_mixture_meV_per_atom": -16}, "measured": ["Measured on Ba2NiOsO6 (P-3m1): saturation moment per atom 0.071 μB (powder, 5 K, SQUID isothermal magnetization).", "Measured on Ba2NiOsO6 (P-3m1): volume 13.36 Å³/atom (diffraction)."], "structure": {"cell": {"a": 8.035}, "sites": [["Ba", "8c", 0.25, 0.25, 0.25], ["Ni", "4a", 0, 0, 0], ["Os", "4b", 0.5, 0.5, 0.5], ["O", "24e", 0.2592, 0, 0]], "relaxed_in": "r²SCAN", "before_relaxation": {"source": "a calculated one from the Open Quantum Materials Database", "space_group": "Fm-3m", "cell": {"a": 8.049}, "sites": [["Ba", "8c", 0.25, 0.25, 0.25], ["Ni", "4a", 0, 0, 0], ["Os", "4b", 0.5, 0.5, 0.5], ["O", "24e", 0.258, 0, 0]]}}, "notes_on_the_results": {"notes": ["Through its 12 O, Ba shares faces with 6 Ba, 4 Ni and 4 Os, and corners with 12 Ba. Through its 6 O, Ni shares faces with 8 Ba, and corners with 6 Os. Through its 6 O, Os shares faces with 8 Ba, and corners with 6 Ni.", "The formation energy is relative to bcc Ba, ferromagnetic fcc Ni, hcp Os and O₂ molecules.", "Another structure of this formula, a measured one (COD 1528935) in space group P-3m1, lies 3 meV per atom below the crystal, which counts as a tie, and its volume is about 3% larger.", "The relaxed crystal is itself among the listed phases, one from our own calculations.", "The Os ions lie on a symmetry axis and, by a rough count from the net moment, may have their d level partly filled. Uniform strains that split it led to no clearly lower state, but no run started from a Jahn–Teller distortion that alternates from ion to ion. So r²SCAN could have missed a gap that needs such a distortion, or an order of the orbitals or charges."]}, "run_times": {"relaxation_and_ground_state": ["r²SCAN single point, 19 runs: from 7 s (10 atoms, 6×6×6 k-mesh, light settings) to 28 s (20 atoms, 108 k-points, spin-polarised, light settings) on 4 vCPUs (AMD EPYC), summing to 3.9 min.", "r²SCAN single point, 5 runs (spin-polarised): from 15 s (40 atoms, 54 k-points, light settings) to 45 s (40 atoms, 216 k-points) on 16 vCPUs (AMD EPYC), summing to 2.2 min.", "r²SCAN relaxation, 4 runs (spin-polarised): from 11 s (10 atoms, 7×7×7 k-mesh, 5 steps) to 34 s (20 atoms, 432 k-points, 4 steps) on 16 vCPUs (AMD EPYC), summing to 92 s.", "r²SCAN single point with band energies (10 atoms, 864 k-points, bands at 72 k-points, spin-polarised): 14 s on 16 vCPUs (AMD EPYC).", "r²SCAN single point with band energies (10 atoms, 864 k-points, bands at 3 k-points, spin-polarised): 20 s on 4 vCPUs (AMD EPYC).", "r²SCAN single point with density of states (10 atoms, 5×5×5 k-mesh, 10×10×10 k-mesh for the density of states, spin-polarised): 17 s on 4 vCPUs (AMD EPYC).", "r²SCAN+SOC single point with density of states (10 atoms, 5×5×5 k-mesh, 10×10×10 k-mesh for the density of states): 18 s on 16 vCPUs (AMD EPYC).", "Together these used 86 vCPU-minutes."]}}